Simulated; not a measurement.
{"formula": "Sc6ZrS8", "space_group": "Fm-3m", "property": "Bader charges", "method": {"name": "r²SCAN, with Bader's analysis of the density", "program": "our DFT code", "known_error": "In our tests on over 100 crystals, our DFT code's and VASP's mean charges of an element differed by 0.01 e in the median, and by about 0.3 e at most, in perchlorates, where our DFT code's match a calculation with all the electrons."}, "notes": ["Sites are numbered by element in the order of the structure's list, and are given only where an element's atoms differ by 0.05 e or more.", "A Bader charge is not an oxidation state: in a salt it's usually smaller, and in an alloy it also counts how the atoms share the space.", "Our own script averages the atoms' charges, and gives any maximum of the density on a bond between two like atoms of a non-metal or metalloid to those atoms.", "Electrons between the atoms, as in an electride, count as an atom's unless the density has a maximum there."], "structure": {"cell": {"a": 10.374}, "sites": [["Sc", "24d", 0, 0.25, 0.25], ["Zr", "4a", 0, 0, 0], ["S", "8c", 0.25, 0.25, 0.25], ["S", "24e", 0.2533, 0, 0]], "relaxed_in": "r²SCAN", "starting_structure": "a calculated one from the Alexandria database"}, "values": {"mean_charges_e": {"Sc": 1.69, "Zr": 1.83, "S": -1.49}, "charges_of_unlike_sites_e": {"S1": -1.59, "S2": -1.46}, "mean_basin_volumes_Å3": {"Sc": 10.5, "Zr": 13.6, "S": 25.3}}, "ground_state": {"method": "r²SCAN", "program": "our DFT code", "energy_above_hull_meV_per_atom": 38, "magnetic_order": "none"}, "run_times": {"this_property": ["Our DFT code, r²SCAN single point with Bader charges (15 atoms, 7×7×7 k-mesh): 20 s on 4 vCPUs (AMD EPYC)."]}}